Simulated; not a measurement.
{"formula": "C10H8CaCuO11", "space_group": "C2/c", "property": "Bader charges", "method": {"name": "r²SCAN+rVV10, with Bader's analysis of the density", "program": "our DFT code", "known_error": "In our tests on over 100 crystals, our DFT code's and VASP's mean charges of an element differed by 0.01 e in the median, and by about 0.3 e at most, in perchlorates, where our DFT code's match a calculation with all the electrons."}, "notes": ["Sites are numbered by element in the order of the structure's list, and are given only where an element's atoms differ by 0.05 e or more.", "A Bader charge is not an oxidation state: in a salt it's usually smaller, and in an alloy it also counts how the atoms share the space.", "Our own script averages the atoms' charges, and gives any maximum of the density on a bond between two like atoms of a non-metal or metalloid to those atoms.", "The remaining notes are on the crystal's structure and ground state.", "r²SCAN binds monovalent Cu in oxides too weakly against divalent Cu and the metal, by about 0.1 eV for each Cu atom in our test against measurement. So it makes Cu₂O unstable against CuO and Cu, though the real one is stable.", "Without a U, the gap in r²SCAN+rVV10 of a compound with moments on an open d shell can be several times too narrow.", "r²SCAN+rVV10 can choose the wrong magnetic order, or give one to a crystal that really has none."], "caution": "The crystal's structure or ground state is in some doubt; see the notes after the results.", "structure": {"cell": {"a": 13.542, "b": 14.019, "c": 8.889, "beta": 129.51}, "sites": [["Ca", "4e", 0, 0.1038, 0.25], ["Cu", "4e", 0, 0.3903, 0.25], ["H", "8f", -0.0098, 0.4117, 0.6523], ["H", "8f", 0.1004, 0.1348, 0.9723], ["H", "8f", 0.2142, 0.4471, 0.5589], ["H", "8f", 0.2171, 0.3377, 0.5701], ["C", "8f", 0.1393, 0.2885, 0.1828], ["C", "8f", 0.1551, 0.0888, 0.7398], ["C", "8f", 0.1664, 0.1851, 0.9853], ["C", "8f", 0.203, 0.2667, 0.0984], ["C", "8f", 0.2117, 0.1687, 0.8846], ["O", "4e", 0, 0.5485, 0.25], ["O", "8f", 0.0896, 0.3706, 0.1448], ["O", "8f", 0.1325, 0.2254, 0.2768], ["O", "8f", 0.1375, 0.0097, 0.7877], ["O", "8f", 0.124, 0.1083, 0.5776], ["O", "8f", 0.1582, 0.3919, 0.5214]], "relaxed_in": "r²SCAN+rVV10", "starting_structure": "a measured one from the Crystallography Open Database"}, "values": {"mean_charges_e": {"Ca": 1.69, "Cu": 1.29, "H": 0.5, "C": 0.69, "O": -1.26}, "charges_of_unlike_sites_e": {"H1": 0.62, "H2": 0.09, "H3": 0.64, "H4": 0.64, "C1": 1.73, "C2": 1.78, "C3": -0.01, "C4": -0.02, "C5": -0.01, "O1": -1.22, "O2": -1.21, "O3": -1.31, "O4": -1.31, "O5": -1.3, "O6": -1.21}, "mean_basin_volumes_Å3": {"Ca": 11.8, "Cu": 10.0, "H": 3.1, "C": 8.2, "O": 17.1}}, "ground_state": {"method": "r²SCAN+rVV10", "program": "our DFT code", "energy_above_hull_meV_per_atom": 133, "magnetic_order": "ferromagnetic", "kind_of_order_is_decided_in_this_method": false}, "notes_on_the_results": {"notes": ["The basins leave out 3% of the cell, where the density is under 0.001 electrons per bohr³.", "The remaining notes are on the crystal's structure and ground state.", "The crystal's relaxation moved far from the starting structure.", "Its cell's b ends 6% longer than in the measured structure from which it began, which is beyond the usual error.", "The magnetic order is undecided, since the lowest states are too close to rank with confidence.", "The gap depends on the order: in r²SCAN+rVV10 and on the same k-points, another state, with opposed spins and no net moment, has a gap that is 0.07 eV wider."]}, "run_times": {"this_property": ["Our DFT code, r²SCAN+rVV10 single point with Bader charges (62 atoms, 75 k-points, spin-polarised): 2.0 min on 16 vCPUs (AMD EPYC)."]}}